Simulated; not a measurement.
{"formula": "BaCa(CO3)2", "space_group": "P321", "property": "point defect", "of": {"defect": "F on O's site", "site": ["O", "6g", 0.1791, 0.6539, 0.1807]}, "method": {"name": "r²SCAN supercell at one k-point, searched from several starting structures in PBEsol, relaxed in VASP, given its energies by single points in our DFT code, corrected for its size, and set against HSE06's band edges", "program": "VASP 6.6.1 for the supercells' structures, with our DFT code for their energies, our DFT code for the band edges and the permittivity, and pydefect 0.10.1 for the correction", "known_error": "Twenty donors' levels were 0.15 eV from measured ones on average, but the seven deeper than 0.1 eV were 0.4 off and the worst 1.4; formation energies were 0.5 eV off for Schottky and Frenkel pairs, nearly all in halides, and a like calculation of neutral oxygen vacancies was 0.8 eV off. All those tests but the oxygen vacancies' had VASP's energies for the supercells, and not our DFT code's. The cells weren't relaxed again in our DFT code, which would usually change the energies only slightly. A capture's relaxation and emission peak are more sensitive to that."}, "notes": ["Charges from +1 to −1 were calculated, in a supercell of 90 atoms whose images lie 10.6 Å apart. There, at one mean-value k-point, away from Γ, VASP relaxed twelve defect structures with PBEsol, and then, with r²SCAN, the best at each charge that the defect held. A relaxation stops, often at its first step in the second functional, once it is predicted to gain under 4 meV more in the first or 8 meV in the second, and that gain is counted. One that runs out of steps may have up to 50 meV left. The size correction (after Kumagai and Oba) uses a static permittivity of 7.0 to 7.9 by axis. Of three sites it is on the one that is lowest at a charge of +1, by 0.02 and 0.08 eV in PBEsol. Its other charges were started only there, and on another site its levels may differ.", "The remaining notes are on the crystal's structure and ground state.", "The gap in r²SCAN is typically 20 to 30% too narrow, by our tests."], "caution": "Some of these results are doubtful; see the notes after them.", "values": {"host_band_gap_eV": 6.1, "stable_charges": [1, -1], "transition_levels": [{"charges": "+1/-1", "above_valence_band_eV": 3.21, "below_conduction_band_eV": 2.89}], "formation_energy_with_fermi_level_at_valence_band_top_eV": {"+1": -0.93, "0": 2.52, "-1": 5.48}, "formation_energy_with_fermi_level_in_mid_gap_eV": 2.12, "growth_for_these_energies": {"favours_the_defect": "most", "chemical_potentials_from_elements_at_0_K_eV": {"F": -3.38, "O": -2.05}, "in_equilibrium_with": ["elemental C", "solid BaCO₃ from the Materials Project", "solid CaCO₃ from the Materials Project", "solid CO₂ from the Materials Project", "solid BaCa₂(CO₃)₂F₂ from the Materials Project"]}, "capture_of_a_carrier": {"charge_before": 0, "captures": "electron", "zero_phonon_line_eV": 3.14, "relaxation_energy_eV": 2.9, "mean_phonon_energy_meV": 69, "huang_rhys_factor": 41.9, "classical_barrier_to_nonradiative_capture_eV": 0.0, "emission_peak_if_radiative_eV": null, "emission_width_at_300_K_eV": null}}, "structure": {"cell": {"a": 8.69, "c": 6.125}, "sites": [["Ba", "3e", 0.3122, 0, 0], ["Ca", "3f", 0.6387, 0, 0.5], ["C", "2c", 0, 0, 0.2656], ["C", "2d", "1/3", "2/3", 0.1833], ["C", "2d", "1/3", "2/3", 0.6439], ["O", "6g", 0.0051, 0.8547, 0.2593], ["O", "6g", 0.1791, 0.6539, 0.1807], ["O", "6g", 0.1902, 0.5139, 0.6401]], "relaxed_in": "r²SCAN", "starting_structure": "a measured one from the Crystallography Open Database"}, "ground_state": {"method": "r²SCAN", "program": "our DFT code", "energy_above_hull_meV_per_atom": 0, "magnetic_order": "none"}, "notes_on_the_results": {"notes": ["Aligned by the mean electrostatic potential, HSE06's valence-band top lies 0.88 eV below r²SCAN's, and its conduction-band bottom 0.47 eV above r²SCAN's, whose gap is 4.75 eV with the supercell's settings. Unless it is said below, a deep level stays put while those edges move, so its depth changes by that edge's shift.", "The formation energies and levels are from single points in our DFT code with r²SCAN, at the same k-point, on the structures that VASP relaxed: the perfect cell's and the defect's at charges of +1, 0 and −1. The elements' energies are our DFT code's too, as the chemical potentials are. The structures, the spins, the orbitals that decide which states count and the relaxation that follows a capture are VASP's. So are r²SCAN's own gap and band edges above, and the energy by which the perfect crystal traps a carrier, which therefore compares only roughly with the energies here.", "The level (+1/−1) takes more than one electron at once (negative U), and there the charge 0 lies 0.25 eV higher.", "At a charge of +1, it has 1 C at 1.47 Å, where O had 1 C at 1.29 Å. At a charge of −1, it has 1 Ca at 2.28 Å, 1 C at 2.48 Å, 2 Ba at 2.57 to 2.68 Å and 1 O at 2.64 Å, where O had 1 C at 1.29 Å, 1 Ca at 2.46 Å and 1 Ba at 2.85 Å, and lies 0.6 Å off the site, and 2 C atoms have moved 0.6 to 0.8 Å off their sites.", "At a charge of 0 the defect can capture an electron from the conduction-band bottom, which frees 3.14 eV. The atoms then move, by 5.2 amu^½ Å in mass-weighted distance, and give 2.90 eV to phonons, so the emission peaks at 0.24 eV. Of that relaxation, 0.38 eV is the correction for the cell's size, mostly for the ions' polarisation beyond it. The motion and its forces are only those within the cell. By the forces that set off that motion, the phonons' mean energy is 69 meV, and so the Huang–Rhys factor is 42. That makes the band 1.06 eV wide at half its height in the cold, and 1.13 eV at 300 K. The two states' parabolas cross 0.00 eV up, which is the classical barrier to capture without light. Any error in HSE06's gap passes into these energies. This capture is at the level (0/−1), 2.96 eV above the valence-band top and 3.14 eV below the conduction-band bottom. That isn't among the levels above, since the state at a charge of 0 misses being stable by 0.25 eV where it comes nearest. In that state, with one unpaired electron and 53% of the atoms' spin on one C, it has 1 Ca at 2.29 Å, 1 C at 2.31 Å, 1 O at 2.62 Å and 2 Ba at 2.63 to 2.75 Å, where O had 1 C at 1.29 Å, 1 Ca at 2.46 Å and 2 Ba at 2.80 to 2.85 Å, and lies 0.6 Å off the site. Stiff modes rule the phonons' mean energy, so the Huang–Rhys factor is a lower bound. By these energies so much of what the capture frees goes to phonons that it would hardly give light, so its peak and width are only for information. The electron is taken from its band's edge, though by this method it first traps itself in this crystal, by 1.24 eV, which would lower the zero-phonon line by as much. In our tests in GaN, this method's emission peaks were 0.15 to 0.9 eV too low.", "F₂ and O₂ are taken as no richer than at 1000 K and 1 bar, and all else is at 0 K. With the Fermi level less than 0.93 eV above the valence-band top, or less than 0.62 eV below the conduction-band bottom, its energy is below zero, so it would form until it had pushed the Fermi level back. The supercell's shape and volume were held, and the strain around this F reaches its images, so the formation energies may be too high or too low.", "Only the nearest neighbours are listed, so longer bonds may be left out. HSE06 often makes so wide a gap too narrow, by a few tenths of an eV or, in the widest, by over 2 eV, so levels may lie further from one edge or both than is given, and one just inside the true gap may be missed. The edges' error also passes into the formation energies of charged states, and of those with a shallow or localised carrier.", "Another form of this crystal is 3 meV per atom lower, so this one may be unstable to a distortion that this supercell can't hold."]}, "run_times": {"this_property": ["Our DFT code, r²SCAN single point (30 atoms, 36 k-points): 22 s on 4 vCPUs (AMD EPYC).", "Our DFT code, HSE06 single point (30 atoms, 18 k-points): 71 s on 16 vCPUs (AMD EPYC).", "Our DFT code, r²SCAN single point with band energies (30 atoms, 60 k-points, bands at 4 k-points): 23 s on 4 vCPUs (AMD EPYC).", "Our DFT code, r²SCAN DFPT Γ-point phonons, permittivity and Born charges with their ground state (30 atoms, 36 k-points, further k-points of its own for the field's response): 93 s on 16 vCPUs (AMD EPYC).", "pydefect, finite-size charge corrections, 13 runs: 2 s each on 4 vCPUs (Intel Xeon), summing to 26 s.", "Our DFT code, r²SCAN single point, 4 runs (90 atoms, 1 k-point): from 32 s to 3.0 min (spin-polarised) on 4 vCPUs (Intel Xeon), summing to 4.9 min.", "Its runs, timed or not, include those on the perfect crystal, and any on an element, but not those behind its hull of competing phases."]}}